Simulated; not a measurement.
{"formula": "C12H10Cl2NNaO5", "space_group": "P-1", "property": "effective masses", "method": {"name": "r²SCAN+rVV10 without spin–orbit coupling or phonons, as the bare bands' conductivity masses, averaged over each edge's carriers at 300 K", "program": "The DFT code and BoltzTraP2 26.3.1"}, "notes": ["A carrier's mass is the harmonic mean over directions.", "The distance to the next band is the least at one k-point, among the states within 0.1 eV of the edge.", "A density-of-states mass gives the effective density of states at 300 K, and can lie under the conductivity mass where a band isn't parabolic.", "Values are capped at 50 mₑ. A heavier mass is only rough, and the interpolation's noise can make it far too light.", "Coordinates of k are in the reciprocal axes of the conventional cell.", "The remaining notes are on the crystal's structure and ground state.", "The gap in r²SCAN+rVV10 is typically 20 to 30% too narrow, by our tests."], "caution": "Some of these results are doubtful; see the notes after them.", "values": {"electron_mass_mₑ": 9.8, "electron_masses_by_direction_mₑ": {"at 3° from a": 4.3, "at 3° from b": 15, "normal to the ab plane": "over 50"}, "electron_density_of_states_mass_mₑ": 5.8, "effective_density_of_conduction_states_at_300_K_per_cm3": 3.5e+20, "conduction_bottom_at": "Γ", "distance_to_the_next_conduction_band_eV": 0.18, "hole_mass_mₑ": 5.1, "hole_masses_by_direction_mₑ": {"at 13° from a": 2.0, "at 14° from the normal to the ac plane": 12, "normal to the ab plane": "over 50"}, "hole_density_of_states_mass_mₑ": 4.7, "effective_density_of_valence_states_at_300_K_per_cm3": 2.6e+20, "valence_top_at": "zone-boundary point k = (0.5, 0, 0)", "distance_to_the_next_valence_band_eV": 0.21}, "structure": {"cell": {"a": 4.877, "b": 8.141, "c": 16.332, "alpha": 87.16, "beta": 83.53, "gamma": 90.41}, "sites": [["Na", "2i", 0.2082, 0.0337, 0.2433], ["C", "2i", -0.0095, 0.4412, 0.6941], ["C", "2i", 0.0397, 0.9166, 0.923], ["C", "2i", 0.0511, 0.5054, 0.1636], ["C", "2i", 0.0609, 0.9319, 0.5798], ["C", "2i", 0.1084, 0.5165, 0.3866], ["C", "2i", 0.1547, 0.3857, 0.8503], ["C", "2i", 0.1669, 0.9416, 0.0639], ["C", "2i", 0.1659, 0.9382, 0.4282], ["C", "2i", 0.1862, 0.8656, 0.988], ["C", "2i", 0.1959, 0.3284, 0.706], ["C", "2i", 0.2083, 0.8783, 0.5081], ["C", "2i", 0.2779, 0.3011, 0.7841], ["O", "2i", 0.0603, 0.8569, 0.8533], ["O", "2i", 0.0961, 0.8816, 0.6517], ["O", "2i", 0.3011, 0.9026, 0.1219], ["O", "2i", 0.2964, 0.8943, 0.3632], ["O", "2i", 0.4734, 0.7506, 0.747], ["N", "2i", 0.1263, 0.4812, 0.2399], ["H", "2i", -0.0017, 0.4108, 0.5658], ["H", "2i", 0.0711, 0.386, 0.4031], ["H", "2i", 0.1594, 0.434, 0.1165], ["H", "2i", 0.2165, 0.3655, 0.9114], ["H", "2i", 0.3294, 0.541, 0.3841], ["H", "2i", 0.2831, 0.3972, 0.2483], ["H", "2i", 0.2926, 0.2632, 0.6543], ["H", "2i", 0.3371, 0.7694, 0.7948], ["H", "2i", 0.3746, 0.7828, 0.6996], ["H", "2i", 0.4385, 0.2146, 0.7949], ["Cl", "2i", 0.41, 0.701, 0.9739], ["Cl", "2i", 0.4662, 0.7347, 0.5191]], "relaxed_in": "r²SCAN+rVV10", "starting_structure": "a measured one from the Crystallography Open Database"}, "ground_state": {"method": "r²SCAN+rVV10", "program": "dft", "energy_above_hull_meV_per_atom": 269, "magnetic_order": "none"}, "notes_on_the_results": {"notes": ["Electrons, whose edge lies at Γ: 4.26 mₑ at 3° from a, 14.6 at 3° from b and 430 normal to the ab plane, with a harmonic mean of 9.81. Their density-of-states mass, with all bands and valleys, is 5.79 mₑ. At the edge's own wavevector, the next band lies 0.34 eV higher. Among the states within 0.1 eV of the edge, that vertical distance falls to about 0.18 eV.", "Holes, whose edge lies at the zone-boundary point k = (0.5, 0, 0): 1.96 mₑ at 13° from a, 12.3 at 14° from the normal to the ac plane and 27000 normal to the ab plane, with a harmonic mean of 5.06. Their density-of-states mass, with all bands and valleys, is 4.70 mₑ. At the edge's own wavevector, the next band lies 0.30 eV lower. Among the states within 0.1 eV of the edge, that vertical distance falls to about 0.21 eV.", "The remaining notes are on the crystal's structure and ground state.", "Its volume ends 7% smaller than in the measured structure from which it began. The calculation leaves out thermal and zero-point expansion."], "on_the_method": {"known_error": "We have no test on bands as narrow as its electrons' and holes', whose masses depend strongly on the functional, and whose real carriers often hop as small polarons."}}, "run_times": {"this_property": ["r²SCAN+rVV10 single point with band energies, 6 runs (62 atoms, 16 k-points): from 9 s (bands at 1 k-point) to 66 s (bands at 320 k-points) on 16 vCPUs (AMD EPYC), summing to 3.6 min.", "BoltzTraP2, band interpolation and Boltzmann transport (62 atoms, 4 bands, 296 irreducible k-points): 3 s on 4 vCPUs (AMD EPYC).", "Together these used 59 vCPU-minutes."]}}